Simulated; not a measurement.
{"formula": "Y2Sc2C3", "space_group": "C2/m", "property": "plasma frequency and Fermi velocity", "method": {"name": "r²SCAN", "program": "The DFT code and BoltzTraP2 26.3.1", "known_error": "In our tests on 28 metals, its plasma frequencies missed the measured ones by 13% in the median and were mostly too high, most of all in the magnets Fe and FeSn, at 1.7 and 2.6 times the measured."}, "notes": ["BoltzTraP2 interpolated the bands from 1241 irreducible k-points. The sums over the Fermi surface are at 300 K, without spin–orbit coupling. The plasma frequency is Drude's, unscreened. All electrons are taken to have one mean free path λ, which isn't calculated. Correlations that make electrons heavier are left out."], "caution": "Some of these results are doubtful; see the notes after them.", "structure": {"cell": {"a": 11.91, "b": 3.586, "c": 6.09, "beta": 108.01}, "sites": [["Y", "4i", 0.3822, 0, 0.1267], ["Sc", "4i", 0.1608, 0, 0.3347], ["C", "2a", 0, 0, 0], ["C", "4i", 0.2357, 0, 0.7295]], "relaxed_in": "r²SCAN", "starting_structure": "a calculated one from the Alexandria database"}, "values": {"plasma_frequency_eV": 1.01, "rms_fermi_velocity_1e5_m_per_s": 2.43, "resistivity_times_mean_free_path_1e-16_ohm_m2": 127, "lowest_plasma_frequency_eV": 0.68, "highest_plasma_frequency_eV": 1.32, "resistivity_times_mean_free_path_along_best_axis_1e-16_ohm_m2": 79.6, "resistivity_times_mean_free_path_along_worst_axis_1e-16_ohm_m2": 243}, "ground_state": {"method": "r²SCAN", "program": "dft", "energy_above_hull_meV_per_atom": 64, "magnetic_order": "none"}, "notes_on_the_results": {"notes": ["The plasma frequency is 1.32 eV along b, 0.93 at 18° from the normal to the ab plane and 0.68 at 18° from a, with a root mean square of 1.01. On their own k-mesh, these sums have 0.12 states per eV and atom at the Fermi level.", "The resistivity times λ is 79.6 × 10⁻¹⁶ Ω m² along b, 143 at 18° from the normal to the ab plane and 243 at 18° from a, with a harmonic mean of 127.", "In this method it has few carriers, whose number rests on a slight overlap of the bands, so these figures are only rough."]}, "run_times": {"this_property": ["r²SCAN single point with band energies, 5 runs (7 atoms, 432 k-points): from 9 s (bands at 320 k-points) to 18 s (bands at 1,241 k-points) on 16 vCPUs (AMD EPYC), summing to 58 s.", "BoltzTraP2, band interpolation and Boltzmann transport, 3 runs (7 atoms, 3 bands): from 2 s (180 irreducible k-points) to 6 s (1,241 irreducible k-points) on 4 vCPUs (Intel Xeon), summing to 10 s.", "Together these used 16 vCPU-minutes."]}}